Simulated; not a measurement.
{"step": "CCO* → CO* + C*", "face": "Ir(100)", "about": "Part of a network of reactions for the thermal atomic layer deposition of Ir on itself. The slab was cut from the crystal at rev-vdW-DF2's lattice (a = 3.859 Å), and is 7.7 Å thick, with its lowest 60% of atoms held. In rev-vdW-DF2 its surface energy is 22% above that of the lowest face that was tried, (111). In rev-vdW-DF2's tests of this slab with Cl, CO and an adatom, a finer k-mesh than the energies' moved an energy of adsorption by up to 0.009 eV (0.5%), a wider cell (where the site was the same) by 0.02 eV (0.9%), and more held layers by 0.06 eV (3.3%), where the percentages are of those energies' mean size. This face is as it was cut. A real clean Ir(100) takes on a denser, nearly hexagonal top layer, which many adsorbates undo, and which wasn't calculated.", "method": "Plane-wave PAW DFT in our DFT code. rev-vdW-DF2 made the structures and vibrations, from starts that learned potentials proposed, and r²SCAN+rVV10, optB88-vdW and RPBE are single points on those structures. optB88-vdW is close kin to rev-vdW-DF2, so their agreement shows little, and RPBE has no dispersion, so it binds large fragments too weakly. A star marks what is adsorbed. Each fragment is alone in its cell on a clean face, where a film that grows is crowded and rough. Energies are electronic, with no zero-point energy unless they say so. The slab is Ir80, with its lowest 48 atoms held, in a cell of 1.19 nm² by 25 Å, with a dipole correction. Its k-mesh is 2×2 shifted for structures and 3×3 shifted for energies, which are extrapolated from a Gaussian smearing of 0.2 eV. Each energy had a search for lower electronic states. rev-vdW-DF2's also tested for a magnet, and the other methods have spin only where it found one. Wavenumbers are with the slab held still, so by the reduced mass the stretch of a bond to one of its atoms is too low, by up to about half where that atom is much the lighter. Reactants and products are each at their lowest found, and apart, from runs that aren't among those timed here. Atoms count as bonded within 1.22 times the sum of their covalent radii plus 0.1 Å, and hollows of different stacking aren't told apart.", "search": "The learned potential PET-MAD began 18 scans and 40 guesses with the bonds half made, and refined the lowest, which it also tried at 24 other places. Another learned potential climbed from 32 copies of the lowest tops. DFT tried 2 of the lowest paths, and a lower one may exist. Moves between sites and conformers are taken to be faster than the step. One calculator jumped between all these structures, which is the likely cause of any warning on its trajectory's energy.", "known_errors": ["Against 15 barriers of small molecules on Ru, Rh, Ir and NiAl, derived from measurements (three are those of functionals that match molecular beams, one of them RPBE), the mean absolute error was 0.41 eV (46% of the mean size) in rev-vdW-DF2, 0.50 (55%) in r²SCAN+rVV10, 0.35 (39%) in optB88-vdW and 0.16 (18%) in RPBE. On average rev-vdW-DF2 put the 7 from the gas 0.56 eV (77%) too low, the 5 splittings on the surface 0.29 eV (31%) too low and the 3 recombinations 0.28 eV (22%) too high. In rev-vdW-DF2, 29 differences between them of over 0.2 eV (0.87 on average) were 58% off, and 86% had the right sign. So rev-vdW-DF2 missed our pass mark (0.2 eV and 25%, with differences under 50% off and 85% right in sign). RPBE met it. Trends between faces are barely tested. No measured case had a halogen, a precursor or a large ligand, or was on Mo or a silicide.", "No measured case had B, Si, P, a bare cluster or a C–C scission, and the error in an energy of formation grows with each atom.", "A random 162 steps were searched again on PET-MAD alone, about three times as hard and from another seed. In rev-vdW-DF2 its top was over 0.1 eV lower (about 14% of a typical barrier) in 24, and that much higher in 11. Only 10 of the lower ones were converged saddles that lead to the products, and those were at most 0.5 eV lower.", "As a test of the program alone, VASP made r²SCAN+rVV10 single points on the same structures for 1099 steps of smaller fragments without spin. Its barriers differed from our DFT code's by a mean 0.004 eV (0.6% of their mean size), and by at most 0.03."], "outcome": "The top is a saddle that was converged on DFT's forces, with a negative curvature along its mode. DFT relaxations from its two sides gave the structures before and after it. Those could stop at 0.05 eV/Å, so either may be a shelf and no true minimum.", "top_above_the_reactants_eV": {"rev-vdW-DF2": 0.61, "r²SCAN+rVV10": 0.61, "optB88-vdW": 0.65, "RPBE": 0.6, "range": "0.05 eV, 8% of their mean size (0.04 eV without RPBE)"}, "reaction_energy_eV": {"rev-vdW-DF2": -0.96, "r²SCAN+rVV10": -1.12, "optB88-vdW": -0.95, "RPBE": -1.0, "range": "0.17 eV, 17% of their mean size (0.17 eV without RPBE)", "signs": "agree"}, "rates": {"about": "By transition-state theory, at kT/h over the highest in free energy of the top and the two sides, with no tunnelling, diffusion or count of equivalent paths. Where two fragments meet, a constant is per site, and is to be multiplied by both coverages. The adsorbate's atoms vibrate harmonically on a rigid slab, with imaginary modes and those under 50 cm⁻¹ raised to that, which understates the entropy of what is loosely bound.", "°C": [200, 300, 400], "forward": {"rev-vdW-DF2_zero_point_change_to_the_top_eV": -0.07, "rev-vdW-DF2_prefactor_over_the_top_at_300_°C_per_s": "3.0e+12", "log10_rate_constant_per_s": {"rev-vdW-DF2": [6.7, 7.8, 8.5], "r²SCAN+rVV10": [6.7, 7.8, 8.5], "optB88-vdW": [6.3, 7.4, 8.2], "RPBE": [6.8, 7.8, 8.6], "range": [0.5, 0.4, 0.4], "range_without_RPBE": [0.4, 0.4, 0.3]}}, "backward": {"rev-vdW-DF2_zero_point_change_to_the_top_eV": -0.03, "rev-vdW-DF2_prefactor_over_the_top_at_300_°C_per_s": "3.2e+12", "log10_rate_constant_per_s": {"rev-vdW-DF2": [-3.9, -1.0, 1.0], "r²SCAN+rVV10": [-5.6, -2.4, -0.1], "optB88-vdW": [-4.2, -1.3, 0.8], "RPBE": [-4.2, -1.3, 0.8], "range": [1.7, 1.4, 1.1], "range_without_RPBE": [1.7, 1.4, 1.1]}}}, "in_rev-vdW-DF2": {"apart": {"CCO*": "C to 4 Ir", "C*": "C to 4 Ir", "CO*": "C to 1 Ir"}, "along_the_path": {"before": {"eV_against_the_top_on_the_structures_mesh": -0.57, "parting_C1–C2_Å": 1.35, "bonded": "C to 4 Ir"}, "top": {"eV_against_the_top_on_the_structures_mesh": 0.0, "parting_C1–C2_Å": 1.79, "bonded": "C to 4 Ir; C to 1 Ir"}, "after": {"eV_against_the_top_on_the_structures_mesh": -1.29, "parting_C1–C2_Å": 3.13, "bonded": "C to 5 Ir; C to 1 Ir"}}, "at_the_top": {"bonds_to_the_slab_Å": {"C1–Ir(s)": [2.07, 2.07, 2.08, 2.21], "C2–Ir(s)": [1.94]}, "own_bonds_Å": {"C1–C2": 1.79, "C2–O3": 1.17}, "bader_charge_e": -0.59, "bader_charges_e": {"C1": -0.51, "C2": 0.97, "O3": -1.05}, "work_function_eV": {"clean": 5.81, "with_it": 5.96}, "d_band_centre_of_the_bonded_atoms_when_clean_eV": -2.02, "largest_move_of_a_slab_atom_Å": 0.2, "wavenumbers_cm-1": "530i 54 144 351 389 393 424 528 1881", "structure_Å": "C1 0.00 0.00 0.89; C2 -1.00 1.00 1.99; O3 -1.02 1.01 3.16; Ir(s) -1.38 -1.31 0.07; Ir(s) -1.48 1.48 0.17; Ir(s) 1.35 -1.35 0.07; Ir(s) 1.31 1.38 0.07"}}, "run_times": ["a search for a fragment's poses with the learned potential PET-MAD (83 atoms): 522 s on 16 vCPUs (Intel Xeon).", "a search for a step's saddles with the learned potential PET-MAD (83 atoms): 903 s on 16 vCPUs (AMD EPYC).", "rev-vdW-DF2 search for a saddle and its ends in our DFT code, with the learned potential PET-MAD choosing the steps (83 atoms): 937 s on 16 vCPUs (AMD EPYC).", "rev-vdW-DF2 relaxation of a slab in our DFT code (80 atoms): 58 s on 16 vCPUs (Intel Xeon).", "rev-vdW-DF2 single point on a slab in our DFT code, with a search for lower electronic states, 3 runs (80 to 83 atoms): 29 to 641 s each on 16 vCPUs (AMD EPYC, Intel Xeon).", "r²SCAN+rVV10 single point on a slab in our DFT code, with a search for lower electronic states, 2 runs (80 to 83 atoms): 193 to 940 s each on 16 vCPUs (AMD EPYC, Intel Xeon).", "optB88-vdW single point on a slab in our DFT code, with a search for lower electronic states, 2 runs (80 to 83 atoms): 49 to 100 s each on 16 vCPUs (AMD EPYC, Intel Xeon).", "RPBE single point on a slab in our DFT code, with a search for lower electronic states, 2 runs (80 to 83 atoms): 56 to 171 s each on 16 vCPUs (AMD EPYC, Intel Xeon).", "searches for saddles and their ends with a learned potential, and not DFT (83 atoms): 26 s on one shared H100.", "rev-vdW-DF2 force constants of an adsorbate by finite differences in our DFT code (83 atoms): 500 s on 16 vCPUs (Intel Xeon)."]}